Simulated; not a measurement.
{"formula": "AgAlSiTe4", "space_group": "I-4", "property": "piezoelectric response", "method": {"name": "r²SCAN+rVV10, from the Berry phases and stresses of strained cells, the Born charges and the vibrations at Γ, at 0 K, with the response to a field in r²SCAN", "program": "dft", "known_error": "In our tests of r²SCAN on three crystals like wurtzite, d₃₃ was 2 to 20% from the measured one, and a soft crystal's coefficients, or those whose electrons' and atoms' parts largely cancel, can be much further off."}, "notes": ["The coefficients are the independent ones of one domain, in Voigt's notation, with x along a and y in the plane of a and b. e is for a held strain, and d for a free crystal. Both change sign in the inverted crystal.", "The values leave out spin–orbit coupling.", "The remaining notes are on the crystal's structure and ground state.", "r²SCAN+rVV10 puts Cu's and Ag's filled d levels too high, so such a compound's gap is typically 0.6 to 1.1 eV too narrow, and can close.", "With spin–orbit coupling a gap in r²SCAN+rVV10 is usually too narrow, so it needn't be nearer the real one than the gap without."], "caution": "Some of these results are doubtful; see the notes after them.", "values": {"largest_longitudinal_e_C_per_m2": 0.07, "largest_longitudinal_d_pC_per_N": 1.4, "largest_shear_d_pC_per_N": 2.8, "size_of_hydrostatic_d_pC_per_N": 0.0, "largest_longitudinal_g_mV_m_per_N": 15.3, "largest_thickness_coupling_k2_percent": 0.1, "largest_shear_thickness_coupling_k2_percent": 0.2, "largest_clamped_film_e31f_C_per_m2": 0.08, "largest_harvesting_figure_GPa": 0.07, "e_C_per_m2": {"e14": 0.07, "e15": 0.03, "e31": 0.02, "e36": 0.04}, "d_pC_per_N": {"d14": 2.6, "d15": 1.1, "d31": 0.7, "d36": 1.4}, "elastic_constants_GPa": {"C11": 50.7, "C12": 22.7, "C13": 29.7, "C33": 51.9, "C44": 27.1, "C66": 25.7, "C16": 0.3}}, "structure": {"cell": {"a": 6.102, "c": 11.409}, "sites": [["Ag", "2a", 0, 0, 0], ["Al", "2c", 0, 0.5, 0.25], ["Si", "2b", 0, 0, 0.5], ["Te", "8g", 0.2169, 0.2472, 0.6352]], "relaxed_in": "r²SCAN+rVV10", "starting_structure": "a calculated one, made by putting other elements into a structure from the Materials Project or the Crystallography Open Database and relaxing it with the learned potential PET-OMat"}, "ground_state": {"method": "r²SCAN+rVV10", "program": "dft", "energy_above_hull_meV_per_atom": 0, "magnetic_order": "none"}, "notes_on_the_results": {"notes": ["The longitudinal e is largest in size along (x, y, z) = (0.68, 0.45, 0.58), at +0.07 C/m². Of that, −0.38 comes from the electrons with the atoms held, and +0.45 from the atoms' shifts.", "A plate's most nearly longitudinal thickness vibration has a coupling k² of up to 0.1%, with the plate's normal along (x, y, z) = (0.72, 0.44, 0.53). Along it, the static permittivity with the cell held is 10.4, and the stiffness against stretching is 69 GPa. A shear thickness vibration's k² is up to 0.2%, with the normal along (x, y, z) = (0.83, 0.55, 0.00). Its motion is along (x, y, z) = (0.00, 0.00, 1.00), with an e of 0.08 C/m² in size and a stiffness at zero field of 27.1 GPa. The static permittivity along that normal is 10.2.", "In a film that its substrate holds in the plane, the transverse coefficient e₃₁,f, which is the charge on its faces for a stretch in the plane, is up to 0.08 C/m² in size, with the film's normal along (x, y, z) = (0.15, 0.98, 0.11). With that normal, e₃₁,f is +0.08 C/m² for a stretch along (x, y, z) = (0.69, −0.18, 0.70), against −0.07 for one across that. Of the +0.08, −0.29 comes from the electrons with the atoms held, and +0.37 from the atoms' shifts. The harvesting figure e₃₁,f²/ε is up to 0.07 GPa, with the normal along (x, y, z) = (0.15, 0.98, 0.11), where the film's relative permittivity is 10.2.", "In size, the largest longitudinal d is 1.4 pC/N, along (x, y, z) = (0.70, 0.42, 0.58). The largest voltage coefficient g of a plate with electrodes on its faces, which is d over the free crystal's permittivity, both along its normal, is 15.3 mV m/N, along (x, y, z) = (0.70, 0.42, 0.57). The largest shear coefficient of any cut is 2.8 pC/N in size, with the field along (x, y, z) = (0.20, 0.98, 0.00), and the shear in the plane normal to the field. The crystal isn't polar, so an equal pressure on all sides gives no polarisation.", "No total e here reaches 0.1 C/m², and two programs' values can differ by 0.02 C/m², so e and the figures that follow from it are rough."]}, "run_times": {"this_property": ["r²SCAN+rVV10 finite-difference Γ-point phonons with their ground state (7 atoms, 75 k-points): 40 s on 16 vCPUs (AMD EPYC).", "r²SCAN DFPT permittivity and Born charges with their ground state (7 atoms, 75 k-points, further k-points of its own for the field's response): 16 s on 16 vCPUs (AMD EPYC).", "r²SCAN+rVV10 single point with Berry-phase polarisation, 3 runs (7 atoms, 6×6×6 k-mesh): 18 to 33 s each on 4 vCPUs (AMD EPYC), summing to 83 s.", "r²SCAN+rVV10 single point with Berry-phase polarisation, 2 runs (7 atoms, 6×6×6 k-mesh): 17 to 18 s each on 16 vCPUs (AMD EPYC).", "Together these used 30 vCPU-minutes."]}}